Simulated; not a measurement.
{"formula": "CuAl2", "space_group": "I4/mcm", "property": "the elastic constants, and the bulk, shear and Young's moduli", "method": {"name": "small strains, starting from the crystal as relaxed in OFR2", "program": "VASP 6.6.1", "run_in": "OFR2", "as_run": ["VASP strained the relaxed crystal, in OFR2."], "in_general": "The cell is strained slightly along each independent direction, its atoms are relaxed, and the elastic constants are read from the stresses, in the ground state's own method and magnetic order. The moduli are Hill's means for a dense polycrystal at 0 K. They say how a perfect crystal gives at first, and nothing of when it yields or breaks. Our DFT code, VASP or ABINIT gives the forces and stresses, and our own scripts fit the constants to them. Outside our DFT code they also relax the atoms, and they correct VASP's stress for its cutoff."}, "notes": ["VASP strained the relaxed crystal, in OFR2."], "values": {"bulk_modulus_in_GPa": 110, "shear_modulus_in_GPa": 41, "Young's_modulus_in_GPa": 109}, "structure": {"cell": {"a": 6.014, "c": 4.759}, "sites": [["Cu", "4a", 0, 0, 0.25], ["Al", "8h", 0.158, 0.658, 0]], "relaxed_in": "OFR2", "starting_structure": "a measured one from the Crystallography Open Database"}, "notes_on_the_results": {"notes": ["Elastic constants in GPa (atoms relaxed under strains of about 2%, x along a and y in the plane of a and b): C₁₁ = 191, C₁₂ = 72.0, C₁₃ = 63.5, C₃₃ = 211, C₄₄ = 23.8, C₆₆ = 46.1.", "A polycrystal, by Hill's mean: bulk modulus 110 GPa, shear modulus 40.9 GPa, Young's modulus 109 GPa, Poisson's ratio 0.33."]}, "run_times": {"this_calculation": ["The learned potential PET-OMat, finite-difference Hessian to precondition DFT's relaxation, 4 runs (6 atoms): 10 s each on 4 vCPUs (AMD EPYC), summing to 40 s.", "VASP, OFR2 relaxation in a fixed cell for the elastic constants, 3 runs (6 atoms, 14×14×14 k-mesh): from 3.6 min (3 steps) to 9.4 min (4 steps) on 32 vCPUs, summing to 17 min.", "VASP, OFR2 relaxation in a fixed cell for the elastic constants (6 atoms, 14×14×14 k-mesh, 4 steps): 7.1 min on 16 vCPUs (AMD EPYC).", "Together these used 11 vCPU-hours."]}}